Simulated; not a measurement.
{"formula": "C15H12Br2N2O3", "space_group": "Cc", "property": "doping limits", "method": {"name": "r²SCAN+rVV10 supercells of the charged native defects, at one k-point, corrected for their size, and set against HSE06's band edges", "program": "VASP 6.6.1, with our DFT code for the band edges and the permittivity, and pydefect 0.10.1 for the correction", "known_error": "Where two crystals' limits differed by 0.75 eV or more, the one with the lower value had reached the higher measured carrier density in 26 of 26 p-type pairs, mostly against three oxides, and 36 of 47 n-type ones, and in wide gaps the limits can be too hopeful by 0.7 eV or more."}, "notes": ["A limit is the Fermi level at which the first of these native defects costs nothing, and says nothing of whether a dopant dissolves or is shallow. The growth may be as rich in Br as the element is at 0 K, and isn't limited by the hot gas.", "The remaining notes are on the crystal's structure and ground state.", "In a crystal of molecules, the gap in r²SCAN+rVV10 was typically 35 to 45% narrower than by G₀W₀ in our tests."], "caution": "Some of these results are doubtful; see the notes after them.", "values": {"host_band_gap_eV": 3.19, "p_type_limit_above_valence_band_eV": 1.32, "n_type_limit_below_conduction_band_eV": null, "growth_for_these_limits": "the one that needs the least gas"}, "structure": {"cell": {"a": 10.434, "b": 12.882, "c": 10.793, "beta": 94.83}, "sites": [["C", "4a", 0, 0.0243, 0], ["C", "4a", 0.0058, 0.1066, 0.0832], ["C", "4a", 0.0199, 0.2746, 0.2472], ["C", "4a", 0.1499, 0.3526, 0.8026], ["C", "4a", 0.159, 0.2643, 0.7308], ["C", "4a", 0.1933, 0.3483, 0.928], ["C", "4a", 0.2112, 0.1715, 0.7798], ["C", "4a", 0.2455, 0.2587, 0.981], ["C", "4a", 0.2547, 0.1694, 0.9079], ["C", "4a", 0.3034, 0.0744, 0.9658], ["C", "4a", 0.3543, 0.1817, 0.3686], ["C", "4a", 0.3984, 0.3662, 0.3418], ["C", "4a", 0.4019, 0.2815, 0.4232], ["C", "4a", 0.4452, 0.4626, 0.3792], ["C", "4a", 0.4552, 0.297, 0.5466], ["H", "4a", 0.0137, 0.3508, 0.2901], ["H", "4a", 0.0397, 0.0499, 0.531], ["H", "4a", 0.0529, 0.0959, 0.1754], ["H", "4a", 0.1205, 0.2526, 0.2431], ["H", "4a", 0.1064, 0.4226, 0.7625], ["H", "4a", 0.2531, 0.0299, 0.7626], ["H", "4a", 0.2774, 0.2542, 0.079], ["H", "4a", 0.3309, 0.0746, 0.0657], ["H", "4a", 0.3582, 0.3538, 0.2472], ["H", "4a", 0.3728, 0.1059, 0.5396], ["H", "4a", 0.4383, 0.4732, 0.8143], ["H", "4a", 0.4701, 0.2827, 0.8007], ["O", "4a", 0.2174, 0.0884, 0.7067], ["O", "4a", 0.3208, 0.1724, 0.2569], ["O", "4a", 0.4569, 0.2148, 0.6253], ["N", "4a", 0.3088, 0.0072, 0.397], ["N", "4a", 0.349, 0.0981, 0.4467], ["Br", "4a", 0.0904, 0.2657, 0.5631], ["Br", "4a", 0.1716, 0.4679, 0.027]], "relaxed_in": "r²SCAN+rVV10", "starting_structure": "a measured one from the Crystallography Open Database"}, "ground_state": {"method": "r²SCAN+rVV10", "program": "our DFT code", "energy_above_hull_meV_per_atom": 325, "magnetic_order": "none"}, "notes_on_the_results": {"notes": ["The limits are from vacancies of C, H, O, N and Br; interstitial C, H, O, N and Br; the antisites C on H, C on O, C on N, C on Br, H on C, H on O, H on N, H on Br, O on C, O on H, O on N, O on Br, N on C, N on H, N on O, N on Br, Br on C, Br on H, Br on O and Br on N. Of the sites of C and H, only three each were calculated. Net charges are in brackets, with any spin. The elements' usual charges are no guide here, so each is taken with its electrons paired at growing charges of both signs, up to one that is too great for it, and beyond 4 only as far as its ions' full charges lead. Unpaired electrons are tried where one of those states has a level for them. A listed state needn't be the defect's stable one anywhere in the gap, and at a high charge may include carriers that the host traps beside it. A defect that rebuilds its bonds in a way that wasn't calculated may cost less, which would make a limit too hopeful. The supercell has 136 atoms, and its images lie 10.4 Å apart. There, at one mean-value k-point, away from Γ, VASP relaxed 632 defect structures with PBEsol, and then, with r²SCAN+rVV10, each defect's best at each charge that it held. A relaxation stops, often at its first step in the second functional, once it is predicted to gain under 4 meV more in the first or 8 meV in the second, and that gain is counted. One that runs out of steps may have up to 50 meV left. The size correction (after Kumagai and Oba) uses a static permittivity of 3.3 to 4.9 by axis.", "Aligned by the mean electrostatic potential, HSE06's valence-band top lies 0.37 eV below r²SCAN+rVV10's, and its conduction-band bottom 0.36 eV above r²SCAN+rVV10's, whose gap is 2.45 eV with the supercell's settings. The chemical potentials are bounded by the crystal's competing phases, calculated in our DFT code with r²SCAN+rVV10 at 0 K, and by H₂, N₂ and O₂ at 1000 K and 1 bar, with free energies from CODATA and the NIST-JANAF tables. Any lower form of its own formula is ignored. These energies put the crystal 325 meV per atom above its competing phases of other formulas, so it is taken as level with them, which narrows the chemical potentials' range or fixes them. No growth is in equilibrium with so unstable a crystal. Its own atoms' chemical potentials are on average 0.33 eV higher than those that are used, and one element's may be many times that, which could shift a limit either way.", "p-type limit: 1.32 eV, counted from the valence-band top into the gap. With the Fermi level there, the N vacancy (+) costs nothing. This is with chemical potentials, counted from the elements at 0 K, of 0.00 eV for C, −0.56 eV for H, −2.08 eV for O, −0.73 eV for N and −0.62 eV for Br, in equilibrium with elemental C, solid CO₂ from the Materials Project, solid H₂O from the Materials Project, solid NH₄Br from the Materials Project and solid (H₃O)Br·3H₂O from the Materials Project. By these energies the crystal can't form from H₂, N₂ and O₂ at 1000 K and 1 bar (−0.71 eV for H, −1.03 eV for N and −1.10 eV for O), so the growth that needs the least of those gases is taken, whether or not it is the best. For p-type doping it is usually the worst.", "In that growth, with the Fermi level at the valence-band top, the formation energies, in the order in which the donors would pin it, are −1.32 eV for the N vacancy (+), −0.66 eV for N on C (+), −0.65 eV for interstitial H (+), −0.47 eV for H on O (+), −0.21 eV for C on N (+), −0.05 eV for H on C (+), 0.24 eV for Br on O (+), 1.28 eV for O on C (2+), 0.66 eV for O on N (+), 1.35 eV for N on O (+), 1.58 eV for interstitial Br (+), 1.63 eV for O on H (+), 3.79 eV for N on H (2+), 3.94 eV for N on Br (2+), 3.95 eV for Br on H (2+), 1.98 eV for N on Br (+, spin 1/2), 2.08 eV for the H vacancy (+), 4.24 eV for interstitial C (2+), 4.28 eV for Br on N (2+), 2.18 eV for interstitial N (+), 2.44 eV for the Br vacancy (+), 2.48 eV for Br on C (+), 2.58 eV for interstitial C (+, spin 1/2), 2.78 eV for Br on N (+, spin 1/2), 2.79 eV for C on H (+), 3.11 eV for N on H (+, spin 1/2), 3.50 eV for Br on H (+, spin 1/2) and 3.82 eV for C on Br (+). Where a defect costs more at a greater charge, by these energies it never takes that charge with the Fermi level in the gap. For the O vacancy (2+), a lower form of the Br vacancy (+), a lower form of interstitial C (2+), interstitial O (2+), a lower form of interstitial N (+), C on O (2+), a lower form of C on Br (+), a lower form of O on C (2+), O on Br (+), a lower form of Br on C (+), Br on C (3+) and a lower form of Br on N (2+) there is only a rough estimate from PBEsol, by which each would pin the Fermi level later. Around the N vacancy (+), one H atom nearby moves 1.1 Å towards the site, and then has 1 C at 1.08 Å, while 3 other H atoms move 0.7 to 1.1 Å, and one C and one N have formed a bond of 1.34 Å.", "n-type limit: not settled, since the whole cell rearranged around one form of O on N (−), which might pin first. The structures that did settle put it at 1.36 eV or more, counted from the conduction-band bottom into the gap. With the Fermi level at that value, C on N (−) costs nothing. This is in the same growth.", "In that growth, with the Fermi level at the conduction-band bottom, the formation energies, in the order in which the acceptors would pin it, are −1.36 eV for C on N (−), −0.69 eV for H on N (−, spin 1/2), −0.63 eV for O on H (−), −0.59 eV for the N vacancy (−), −0.45 eV for O on Br (−), −0.38 eV for N on C (−), −0.15 eV for O on N (−), −0.14 eV for the H vacancy (−), 0.13 eV for the C vacancy (2−), 0.11 eV for the C vacancy (−, spin 1/2), 1.66 eV for O on C (2−), 1.11 eV for H on C (−), 1.23 eV for interstitial H (−), 1.32 eV for the Br vacancy (−), 2.81 eV for N on H (2−), 2.97 eV for interstitial O (2−), 3.27 eV for N on Br (2−), 1.81 eV for H on O (−), 1.87 eV for interstitial O (−, spin 1/2), 1.88 eV for N on H (−, spin 1/2), 4.23 eV for interstitial C (2−), 2.13 eV for N on Br (−, spin 1/2), 2.17 eV for N on O (−), 2.24 eV for interstitial N (−), 7.05 eV for C on H (3−), 2.72 eV for Br on O (−), 2.74 eV for interstitial C (−, spin 1/2), 2.96 eV for Br on C (−), 3.32 eV for C on H (−) and 3.79 eV for C on Br (−, spin 1). Where a defect costs more at a greater charge, by these energies it never takes that charge with the Fermi level in the gap. For a lower form of interstitial H (−), a lower form of interstitial O (2−), a lower form of interstitial N (−), interstitial N (3−), interstitial Br (−), C on O (2−), a lower form of H on C (−), H on C (3−), O on C (−), a lower form of N on O (−), a lower form of N on Br (2−), a lower form of Br on C (−), Br on H (2−), a lower form of Br on O (−) and Br on N (2−) there is only a rough estimate from PBEsol, by which each would pin the Fermi level later. C on N (−) has 1 H at 1.08 Å, 1 C at 1.35 Å and 1 N at 1.38 Å, where N had 1 C at 1.29 Å and 1 N at 1.34 Å, and 2 H atoms have moved 0.7 to 0.8 Å off their sites.", "HSE06 often falls short in a gap this wide. DD-RSH-CAM, a hybrid whose exact exchange follows the crystal's screening in r²SCAN, puts the band edges 4.5 eV apart, by our DFT code and without spin–orbit coupling. In oxides that is often 0.5 eV or more too wide. With its edges in place of HSE06's, the same defects would give a p-type limit of 2.01 eV. In our tests on four oxides and nitrides, published n-type limits lay within about 0.2 eV of DD-RSH-CAM's, and three p-type ones between the two hybrids'.", "The C vacancy (2+), the C vacancy (+), the H vacancy (3+), the H vacancy (2+), the O vacancy (4+), the O vacancy (3+), the N vacancy (3+), the Br vacancy (3+), the Br vacancy (2+), interstitial C (4+), interstitial C (3+), interstitial H (3+), interstitial H (2+), interstitial O (4+), interstitial O (3+), interstitial N (3+), interstitial N (2+), interstitial Br (3+), interstitial Br (2+), C on H (3+), C on H (2+), C on O (4+), C on N (3+), C on N (2+), C on Br (3+), C on Br (2+), H on C (3+), H on C (2+), H on O (3+), H on O (2+), H on N (2+), H on N (+), H on Br (2+), H on Br (+), O on C (4+), O on C (3+), O on C (+), O on H (3+), O on H (2+), O on N (3+), O on N (2+), O on Br (3+), O on Br (2+), N on C (3+), N on C (2+), N on H (4+), N on H (3+), N on O (3+), N on O (2+), N on Br (4+), N on Br (3+), Br on H (4+), Br on O (3+), Br on O (2+), Br on N (4+) and Br on N (3+) are left out, since each doesn't hold that charge here, and takes electrons from the valence band or from distant atoms. The C vacancy (4−), the C vacancy (3−), the H vacancy (3−), the H vacancy (2−), the O vacancy (2−), the O vacancy (−), the N vacancy (3−), the N vacancy (2−), the Br vacancy (3−), the Br vacancy (2−), interstitial C (4−), interstitial C (3−), interstitial H (3−), interstitial H (2−), interstitial O (4−), interstitial O (3−), interstitial Br (3−), C on H (5−), C on H (2−), C on H (4−), C on O (4−), C on O (3−), C on N (3−), C on N (2−), C on Br (3−), C on Br (2−), H on O (3−), H on O (2−), H on N (2−), H on Br (2−), H on Br (−), O on C (4−), O on C (3−), O on H (3−), O on H (2−), O on N (3−), O on N (2−), O on Br (3−), O on Br (2−), N on C (3−), N on C (2−), N on H (4−), N on H (3−), N on O (3−), N on O (2−), N on Br (4−), N on Br (3−), Br on C (3−), Br on C (2−), Br on H (4−), Br on H (3−), Br on O (3−), Br on O (2−) and Br on N (4−) are left out, since each doesn't hold that charge here, and gives electrons to the conduction band or to distant atoms. Whether a defect holds a charge was tested only in PBEsol or r²SCAN, so a state that is left out might be held with the Fermi level between r²SCAN's band edge and HSE06's. A hole or an electron in a wide orbital that is made of a band's own states is taken to move with that band's edge from r²SCAN to HSE06. The formation energies above include that change, which is 0.75 eV for the H vacancy (+), 0.75 eV for interstitial C (2+), 0.75 eV for O on C (2+), 0.75 eV for O on H (+), 0.75 eV for N on Br (2+), 0.75 eV for Br on H (2+), 0.37 eV for Br on H (+, spin 1/2), 0.75 eV for Br on N (2+), 0.72 eV for interstitial C (2−), 0.72 eV for interstitial O (2−), 1.43 eV for C on H (3−), 0.72 eV for H on O (−), 0.72 eV for O on C (2−) and 0.72 eV for Br on O (−).", "The remaining notes are on the crystal's structure and ground state.", "Its volume ends 6% smaller than in the measured structure from which it began. The calculation leaves out thermal and zero-point expansion."]}, "run_times": {"this_property": ["Our DFT code, r²SCAN single point, 2 runs (68 atoms): 25 s (18 k-points) and 53 s (63 k-points) on 16 vCPUs (Intel Xeon).", "Our DFT code, r²SCAN single point with band energies, 3 runs (68 atoms): from 22 s (18 k-points, bands at 12 k-points) to 48 s (18 k-points, bands at 52 k-points) on 16 vCPUs (Intel Xeon), summing to 98 s.", "Our DFT code, HSE06 single point with band energies (68 atoms, 18 k-points, bands at 1 k-point): 4.3 min on 32 vCPUs (Intel Xeon).", "Our DFT code, r²SCAN DFPT Γ-point phonons, permittivity and Born charges with their ground state (68 atoms, 30 k-points, further k-points of its own for the field's response): 17 min on 16 vCPUs (Intel Xeon).", "pydefect, finite-size charge corrections, 694 runs: 2 to 5 s each on 4 vCPUs, summing to 26 min.", "Our DFT code, r²SCAN DFPT permittivity and Born charges with their ground state (68 atoms, 30 k-points, further k-points of its own for the field's response): 1.9 min on 16 vCPUs (Intel Xeon).", "Our DFT code, RPA@r²SCAN dielectric matrix at one q-point with its ground state (68 atoms, 1 k-point, 3,015 empty bands, 100 eV screening cutoff): 2.8 min on 16 vCPUs (Intel Xeon).", "Our DFT code, DD-RSH-CAM single point (68 atoms, 18 k-points): 4.9 min on 32 vCPUs (Intel Xeon).", "Our DFT code, DD-RSH-CAM's screened stand-in single point with band energies (68 atoms, 18 k-points, bands at 1 k-point): 4.9 min on 32 vCPUs (Intel Xeon).", "Its runs, timed or not, include those on the perfect crystal, and any on an element, but not those behind its hull of competing phases."]}}